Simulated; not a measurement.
{"formula": "Mg4Sn5", "space_group": "I4/mmm", "property": "Mössbauer parameters", "of": {"nucleus": "119Sn"}, "method": {"name": "r²SCAN", "program": "dft", "known_error": "In our tests its isomer shifts missed 27 measured ones by 0.12 mm/s on average, and its splittings were typically a quarter off, and too large for tin(II)."}, "notes": ["The parameters are for atoms at rest. Velocities are for the γ ray of 23.87 keV. The splitting has the sign of eQVzz, for the excited level's tabulated quadrupole moment Q of −132 mb (Stone, IAEA, INDC(NDS)-0833, 2021). A site's number counts its element's sites in the structure's order.", "The isomer shift is against CaSnO₃ or SnO₂, from the density at the nucleus by a straight line that is fitted to the measured shifts of 27 sites. How well it ranks similar crystals hasn't been tested.", "Spin–orbit coupling is left out, which can move the gradients at and beside Sn. In our tests it moved some heavy elements' by next to nothing, and Bi's in Bi₂Se₃ by over half.", "The remaining notes are on the crystal's structure and ground state.", "r²SCAN puts grey tin, the reference for Sn, about 0.1 eV per atom too far below white tin, the metal (against the real difference in Mehl et al., arXiv:2010.07168). So a metal's formation energy can be about 0.1 eV too high for each Sn atom, as our fit to measured intermetallics also finds, with a wide scatter. That changes its energy above the hull only where elemental Sn is a competing phase."], "values": {"sites": {"Sn1": {"isomer_shift_mm_per_s": 2.71, "quadrupole_splitting_mm_per_s": -0.6, "Vzz_1e21_V_per_m2": 7.24, "asymmetry": 0, "Vzz_axis": "along c"}, "Sn2": {"isomer_shift_mm_per_s": 2.62, "quadrupole_splitting_mm_per_s": -0.5, "Vzz_1e21_V_per_m2": 5.85, "asymmetry": 0.43, "Vzz_axis": "at right angles to c"}}, "mean_isomer_shift_mm_per_s": 2.64}, "structure": {"cell": {"a": 9.858, "c": 4.535}, "sites": [["Mg", "8i", 0.3318, 0, 0], ["Sn", "2a", 0, 0, 0], ["Sn", "8h", 0.3284, 0.3284, 0]], "relaxed_in": "r²SCAN", "starting_structure": "a calculated one from the Alexandria database"}, "ground_state": {"method": "r²SCAN", "program": "dft", "energy_above_hull_meV_per_atom": 206, "magnetic_order": "none"}, "notes_on_the_results": {"notes": ["By Löwdin's projections, Sn1's valence shell holds 1.71 s and 2.71 p electrons, of which the p orbital along the axis of Vzz holds 0.74 electrons, and the two across it 0.98 each on average; Sn2's valence shell holds 1.72 s and 2.98 p electrons, of which the p orbital along the axis of Vzz holds 0.85 electrons, and the two across it 1.06 each on average. These counts move charge from anions to cations, so they compare only between sites with like neighbours, and to about 0.03 electron. In our tests such counts followed large changes of a gradient, but not always those of about 10%. In a few test crystals an s electron was worth about +3.6 mm/s of shift, and a p electron −0.4."]}, "run_times": {"this_property": ["r²SCAN single point with electric field gradients, 2 runs (9 atoms): 17 s (1,029 k-points) and 18 s (2,187 k-points) on 16 vCPUs (Intel Xeon).", "r²SCAN single point (9 atoms, 375 k-points): 22 s on 4 vCPUs (Intel Xeon).", "Together these used 11 vCPU-minutes."]}}